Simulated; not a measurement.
{"formula": "Sr3Ni3Zn", "space_group": "Cmcm", "property": "orbital make-up of the electronic states", "method": {"name": "r²SCAN, with Löwdin's projections of the states", "program": "our DFT code", "known_error": "In our tests on 61 crystals, our DFT code and VASP agreed within 0.05 eV on a centre and 1 point on a share nine times in ten, but another choice of orbitals often changes a share by 10 to 60% of itself, and typically moves a centre by 0.1 eV, or by 0.3 for an early metal's d and 0.7 for a metal's p."}, "notes": ["Our DFT code projects the states on free atoms' orbitals, made orthogonal by Löwdin's method, and our own script averages over energy, so counts and shares are approximate.", "A shell's centre is the mean energy of the middle 80% of its filled states, over all its element's atoms, and its marks are the means around their 10% and 90% points. Its count includes its share of the bonds, so a formally empty shell has one too.", "In our tests against measurement (in arXiv:1505.05245 and arXiv:2007.11150), r²SCAN put the d states of Zn and Cd 1.6 to 3.2 eV too high.", "Energies are from the Fermi level, and states are counted down to −12 eV, or −17 for Zn 3d. A shell may have gaps between its marks, so its centre is a mean and needn't be a level. Weight in a distant band can pull a mark far out, and the centre too.", "Densities of states are of both spins, and are converged to about 5%, except beside narrow peaks and in dips. Those at the Fermi level are averaged over about 0.1 eV, so beside a steep edge they take in its tail.", "The rest of the states lies in shells that aren't named, such as most elements' outer s, or in no orbital, as between the atoms. Most metals' empty p shells aren't projected on, so their neighbours' counts and shares take in part of that weight.", "The empty d shell of Sr is projected on for the shares, and not for the counts.", "The d shell of Sr is wide enough to take in part of the neighbours' states, so its weight at the Fermi level can be too high."], "values": {"filled_shells": {"Ni 3d": {"electrons_per_atom": 9.1, "centre_eV": -1.44, "lower_mark_eV": -2.2, "upper_mark_eV": -0.7}, "Zn 3d": {"electrons_per_atom": 10.0, "centre_eV": -7.24, "lower_mark_eV": -7.3, "upper_mark_eV": -7.2}}, "states_at_the_fermi_level_per_eV_per_atom": 0.59, "mean_states_per_eV_per_atom_in_ranges_from_the_fermi_level": {"−1.5 to 0 eV": 1.74, "−0.3 to 0 eV": 0.64, "0 to 0.3 eV": 0.52, "0 to 1.5 eV": 0.66}, "shares_at_the_fermi_level_percent": {"Ni 3d": 41, "Sr 4d": 30, "the rest": 28}, "states_at_the_fermi_level_per_eV_per_atom_of_its_element": {"Sr 4d": 0.42, "Ni 3d": 0.57, "Zn 3d": 0.01}}, "structure": {"cell": {"a": 4.34, "b": 10.981, "c": 13.302}, "sites": [["Sr", "4c", 0, 0.0137, 0.25], ["Sr", "8f", 0, 0.271, 0.606], ["Ni", "4c", 0, 0.3426, 0.25], ["Ni", "8f", 0, 0.4403, 0.081], ["Zn", "4a", 0, 0, 0]], "relaxed_in": "r²SCAN", "starting_structure": "a calculated one from the Alexandria database"}, "ground_state": {"method": "r²SCAN", "program": "our DFT code", "energy_above_hull_meV_per_atom": 76, "magnetic_order": "none"}, "notes_on_the_results": {"notes": ["Within 1.5 eV of the Fermi level the density of states, per eV and atom and averaged over about 0.1 eV, is highest (3.59) at −1.35 eV. It stays above half of that from −2.23 to −0.98 eV, which reaches beyond those 1.5 eV. Within 1.5 eV of the Fermi level it is lowest (0.50) at +0.20 eV."]}, "run_times": {"this_property": ["Our DFT code, r²SCAN single point with density of states, 2 runs (14 atoms, 243 k-points, 1,280-point k-mesh for the density of states): 58 to 89 s each on 16 vCPUs.", "Of these, the runs added for the analysis of the shells (methods run: r²SCAN) used 15 vCPU-minutes.", "Of these, the runs added for the analysis of the Fermi level (methods run: r²SCAN) used 24 vCPU-minutes.", "A calculation may also rest on runs that weren't added for it."]}}